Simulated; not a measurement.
{"formula": "Ba2CaV2Si4O14", "space_group": "P1", "property": "band gap and magnetic moments under pressure", "method": {"name": "r²SCAN+U (U = 1 eV on V), from cells of slightly less and more volume with the shape and atoms relaxed, at 0 K", "program": "dft", "known_error": "In our tests of r²SCAN on nine mostly stiff crystals without moments, the gap's dE/d ln V was on average 1.0 eV from the measured one and its dE/dP 7 meV per GPa, though a soft crystal's error per GPa can be many times that, and those tests say nothing of a magnet's slopes."}, "notes": ["The remaining notes are on the crystal's structure and ground state.", "In our tests on oxides, the gap in r²SCAN with a U missed measured ones by 0.5 eV on average, and was about as often too wide as too narrow.", "r²SCAN+U can choose the wrong magnetic order, or give one to a crystal that really has none."], "caution": "Some of these results are doubtful; see the notes after them.", "values": {"gap_slope_with_pressure_meV_per_GPa": -8.3, "gap_slope_with_log_volume_eV": 0.62, "least_direct_gap_slope_with_log_volume_eV": 0.95, "log_moment_slope_with_log_volume": 0.11, "hydrostatic_bulk_modulus_GPa": 74.4}, "structure": {"cell": {"a": 5.82, "b": 7.223, "c": 8.025, "alpha": 89.93, "beta": 105.9, "gamma": 102.42}, "sites": [["Ba", "1a", 0, 0, 0], ["Ba", "1a", 0.3619, 0.4824, 0.8616], ["Ca", "1a", 0.1858, 0.2658, 0.4064], ["V", "1a", 0.0326, 0.6358, 0.2603], ["V", "1a", 0.2806, 0.8626, 0.5765], ["Si", "1a", 0.5536, 0.7885, 0.2105], ["Si", "1a", 0.6406, 0.2251, 0.2372], ["Si", "1a", 0.7091, 0.2696, 0.6352], ["Si", "1a", 0.7448, 0.7219, 0.6166], ["O", "1a", 0.0336, 0.8132, 0.7016], ["O", "1a", 0.148, 0.9242, 0.3529], ["O", "1a", 0.1647, 0.578, 0.4841], ["O", "1a", 0.2676, 0.6873, 0.1257], ["O", "1a", 0.3864, 0.2895, 0.1834], ["O", "1a", 0.4413, 0.1592, 0.6498], ["O", "1a", 0.5912, 0.8057, 0.7275], ["O", "1a", 0.5966, 0.0074, 0.1516], ["O", "1a", 0.6426, 0.7794, 0.4187], ["O", "1a", 0.6728, 0.4912, 0.6211], ["O", "1a", 0.7202, 0.6886, 0.1242], ["O", "1a", 0.7478, 0.2077, 0.4485], ["O", "1a", 0.8724, 0.3451, 0.1809], ["O", "1a", 0.9452, 0.2565, 0.7848]], "relaxed_in": "r²SCAN+U (U = 1 eV on V)", "starting_structure": "a calculated one from the Alexandria database"}, "ground_state": {"method": "r²SCAN+U", "program": "dft", "energy_above_hull_meV_per_atom": 96, "band_gap_eV": 1.87, "magnetic_order": "ferrimagnetic"}, "notes_on_the_results": {"notes": ["With 2% less and more volume (steps of 0.02 in ln V), and the shape and atoms relaxed, in the same magnetic order, the pressure changes by +1.55 and −1.42 GPa, which is a bulk modulus of 74.4 GPa. Each 1% of volume changes a by 0.29%, b by 0.29% and c by 0.50%, and the angles too.", "The r²SCAN+U gap changes by −16 meV when squeezed and by +9 meV when stretched, so dE/d ln V is 0.62 eV and dE/dP is −8.3 meV per GPa. The two sides differ, so that slope is rough.", "The least direct gap changes by −22 meV when squeezed and by +15 meV when stretched, so its dE/d ln V is 0.95 eV and its dE/dP is −12.7 meV per GPa.", "The integral of the spin density's size, which is 0.18 μB per atom, changes by −0.24% when squeezed and by +0.22% when stretched, so d ln m/d ln V is 0.11.", "A slope of under 1 eV in the volume is within the method's error, so even its sign is unsure.", "The remaining notes are on the crystal's structure and ground state.", "Its opposed V moments are equal, as in an antiferromagnet, and it counts as ferrimagnetic only because no symmetry relates their sites."]}, "run_times": {"this_property": ["r²SCAN+U relaxation in a fixed cell, 9 runs (23 atoms, 144 k-points, spin-polarised): from 2.3 min (4 steps) to 4.5 min (6 steps) on 16 vCPUs (AMD EPYC), summing to 30 min.", "r²SCAN+U single point with band energies, 3 runs (23 atoms, 144 k-points, spin-polarised): from 81 s (bands at 76 k-points) to 1.9 min (bands at 85 k-points) on 16 vCPUs (AMD EPYC), summing to 4.8 min.", "Together these used 9.4 vCPU-hours."]}}